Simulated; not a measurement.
{"formula": "Ti2WGe2", "space_group": "P4/mbm", "property": "electric field gradients and quadrupole couplings", "method": {"name": "r²SCAN", "program": "dft", "known_error": "In our tests on 74 crystals, 83 quadrupole couplings of various elements lay typically 10% from the measured ones, and within 25% four times in five, though small ones can be far off."}, "notes": ["The gradients are for atoms at rest. Vzz is the tensor's principal value of largest size. A coupling is the size of eQVzz/h, for the isotope's tabulated quadrupole moment Q (Stone, IAEA, INDC(NDS)-0833, 2021).", "Spin–orbit coupling is left out, which can move the gradients at and beside W. In our tests it moved some heavy elements' by next to nothing, and Bi's in Bi₂Se₃ by over half.", "We haven't compared a gradient at W with measurement, so the known error doesn't cover it."], "caution": "Some of these results are doubtful; see the notes after them.", "structure": {"cell": {"a": 6.638, "c": 3.511}, "sites": [["Ti", "4g", 0.171, 0.671, 0], ["W", "2b", 0, 0, 0.5], ["Ge", "4h", 0.3676, 0.8676, 0.5]], "relaxed_in": "r²SCAN", "starting_structure": "a calculated one from the Alexandria database"}, "values": {"sites": {"Ti": {"Vzz_1e21_V_per_m2": -1.84, "asymmetry": 0.55, "Vzz_axis": "at right angles to c", "isotope": "49Ti", "quadrupole_coupling_size_MHz": 11.0, "highest_NQR_line_MHz": 2.29}, "W": {"Vzz_1e21_V_per_m2": 5.54, "asymmetry": 0.0}, "Ge": {"Vzz_1e21_V_per_m2": 6.55, "asymmetry": 0.68, "isotope": "73Ge", "quadrupole_coupling_size_MHz": 31.0, "highest_NQR_line_MHz": 4.97}}}, "ground_state": {"method": "r²SCAN", "program": "dft", "energy_above_hull_meV_per_atom": 30, "magnetic_order": "none"}, "notes_on_the_results": {"notes": ["At W and Ge, a coarser mesh of k-points may change the gradient by up to a quarter, or by 0.04 × 10²¹ V/m² where it is small."]}, "run_times": {"this_property": ["r²SCAN single point with electric field gradients (10 atoms, 2,548 k-points): 16 s on 16 vCPUs (AMD EPYC).", "r²SCAN single point with electric field gradients (10 atoms, 1,176 k-points): 36 s on 4 vCPUs (AMD EPYC).", "Together these used 6.7 vCPU-minutes."]}}